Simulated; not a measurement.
{"material": "GaN with Mg on 12.5% of the cation sites and Zr on 12.5% of the cation sites, stress-free", "wanted": "its permittivity, stiffness and piezoelectric constants", "series": ["GaN with 6 Mg on cation sites and 6 X on cation sites, in a cell of 48 formula units, stress-free: the element X changes", "GaN with n Mg on cation sites and n Zr on cation sites, in a cell of 48 formula units, stress-free: the number n changes", "GaN with 6 X on cation sites and 6 Zr on cation sites, in a cell of 48 formula units, stress-free: the element X changes"], "method": "Plane-wave PAW DFT in our DFT code, at 0 K, in a neutral periodic cell of 48 formula units, Ga36Mg6Zr6N48, with a smooth cutoff centred at 570 eV (510 in HSE06). Structures were searched with the learned potential PET-MAD, and relaxed on the forces of r²SCAN+rVV10. The cations are in one fixed quasi-random arrangement. The cell's a and c are relaxed, and it keeps its hexagonal shape. Values in r²SCAN, PBEsol, LDA and HSE06 are each relaxed again in that functional, on its own lattice. Gaps are between the last filled and the first empty level on four k-points that include Γ, after a search for lower electronic states. Optical permittivities and Born charges are by perturbation theory, on k-points that our DFT code refines. The ions' harmonic response, the stiffness and the Berry phases are by finite differences on a shifted 2×2×2 k-mesh, and in HSE06 on those four points.", "definitions": "Permittivities are relative and at fixed strain, stiffnesses are at fixed field, and piezoelectric constants are the proper ones. All are those of one domain, with no part from moving walls, hopping defects or a change of phase. Axis 3 is c, from a cation to the anion that it bonds along c, and the tensors are averaged about it. d33f = e33/C33 and e31f = e31 − e33·C13/C33 are a clamped film's, kt² = e33²/(e33² + ε₀·ε33·C33), and the sound speed is the longitudinal one at open circuit. The effective polar frequency is that at which one vibration with all the Born charges' strength would give the ions' part of the permittivity. The shifts are means along axis 3, for a field or a strain along it, and linearity is tested only there. Coordinations are Hoppe's effective ones.", "known_errors": ["Mean errors of r²SCAN+rVV10 against measurements at room temperature, with marks that were set beforehand: undoped wurtzites' stiffness, 5% on 15 values (mark 10%); undoped wurtzites' piezoelectric constants, 17% on 6 values (mark 20%); undoped wurtzites' static permittivity, 8% on 5 values (mark 15%); d33 in wurtzite alloys other than AlScN, 57% on 4 values (mark 30%), which misses; their gain in d33, 37% on 6 changes with doping (mark 50%); wurtzites' optical permittivity, 12% on 11 values (mark 10%) and 37% on 5 changes with doping (mark 50%), which misses.", "For GaN alone, the sizes were off by these amounts: static permittivity +0 to +1% (2 values); stiffness −2 to +5% (5 values); optical permittivity +1% (1 value).", "Most alloys' measured values are films' or resonators', and laboratories differ by up to about half, so that error may not all be the method's. Strained films, GaN's piezoelectric constants and hosts other than AlN, GaN and ZnO weren't checked against measurements.", "Against denser k-meshes, in three alloys, the semilocal permittivities, stiffnesses and e33 moved by 0.2% at most, and the shears' e by under 2%.", "In 8 polar cells VASP, along our DFT code's patterns of shifts, differed on average by 12.6% in the ions' part of ε33, 1.2% in e33 and 0.3% in C33.", "In 12 nitride alloys, the standard deviation between two or three quasi-random arrangements was 0 to 8% in e33, 1 to 12% in d33f and 0 to 5% in ε33."], "phases": {"wurtzite": {"static_permittivity_33": {"r²SCAN+rVV10": 13.19, "r²SCAN": 13.2, "PBEsol": 14.06, "LDA": 13.76, "HSE06": 12.92}, "static_permittivity_11": {"r²SCAN+rVV10": 10.4, "r²SCAN": 10.47, "PBEsol": 11.04, "LDA": 10.69, "HSE06": 10.11}, "optical_permittivity_33": {"r²SCAN+rVV10": 5.88, "r²SCAN": 5.86, "PBEsol": 6.46, "LDA": 6.3, "HSE06": 5.49}, "optical_permittivity_11": {"r²SCAN+rVV10": 5.66, "r²SCAN": 5.65, "PBEsol": 6.18, "LDA": 6.05, "HSE06": 5.3}, "e33_C_per_m2": {"r²SCAN+rVV10": 1.71, "r²SCAN": 1.59, "PBEsol": 1.69, "LDA": 1.85, "HSE06": 1.64}, "e31_C_per_m2": {"r²SCAN+rVV10": -0.57, "r²SCAN": -0.53, "PBEsol": -0.56, "LDA": -0.61, "HSE06": -0.53}, "e15_C_per_m2": {"r²SCAN+rVV10": -0.28, "r²SCAN": -0.25, "PBEsol": -0.27, "LDA": -0.3, "HSE06": -0.26}, "d33_pm_per_V": {"r²SCAN+rVV10": 9.6, "r²SCAN": 8.7, "PBEsol": 10.1, "LDA": 10.8, "HSE06": 9.0}, "d31_pm_per_V": {"r²SCAN+rVV10": -3.7, "r²SCAN": -3.4, "PBEsol": -4.0, "LDA": -4.2, "HSE06": -3.5}, "d15_pm_per_V": {"r²SCAN+rVV10": -3.5, "r²SCAN": -3.1, "PBEsol": -3.6, "LDA": -3.8, "HSE06": -3.1}, "d33f_pm_per_V": {"r²SCAN+rVV10": 6.42, "r²SCAN": 5.97, "PBEsol": 6.74, "LDA": 7.08, "HSE06": 6.16}, "e31f_C_per_m2": {"r²SCAN+rVV10": -1.28, "r²SCAN": -1.17, "PBEsol": -1.28, "LDA": -1.43, "HSE06": -1.2}, "thickness_coupling_kt2_percent": {"r²SCAN+rVV10": 8.6, "r²SCAN": 7.5, "PBEsol": 8.4, "LDA": 9.7, "HSE06": 8.1}, "C33_GPa": {"r²SCAN+rVV10": 266, "r²SCAN": 266, "PBEsol": 250, "LDA": 262, "HSE06": 266}, "C11_GPa": {"r²SCAN+rVV10": 301, "r²SCAN": 298, "PBEsol": 284, "LDA": 301, "HSE06": 304}, "C12_GPa": {"r²SCAN+rVV10": 136, "r²SCAN": 131, "PBEsol": 129, "LDA": 139, "HSE06": 133}, "C13_GPa": {"r²SCAN+rVV10": 112, "r²SCAN": 108, "PBEsol": 107, "LDA": 116, "HSE06": 109}, "C44_GPa": {"r²SCAN+rVV10": 81, "r²SCAN": 82, "PBEsol": 76, "LDA": 79, "HSE06": 85}, "sound_speed_along_c_km_per_s": {"r²SCAN+rVV10": 7.21, "r²SCAN": 7.19, "PBEsol": 6.99, "LDA": 7.11, "HSE06": 7.21}, "gap_eV": {"r²SCAN+rVV10": 2.06, "r²SCAN": 2.07, "PBEsol": 1.62, "LDA": 1.78, "HSE06": 2.89}, "lattice_constants_A": {"r²SCAN+rVV10": [3.262, 5.195], "r²SCAN": [3.269, 5.209], "PBEsol": [3.266, 5.202], "LDA": [3.237, 5.153], "HSE06": [3.269, 5.199]}, "what_explains_them_in_r²SCAN+rVV10": {"c_over_a": 1.592, "mean_u": 0.3832, "least_and_most_buckling_of_a_column_A": [0.44, 0.68], "volume_per_cation_site_A3": 23.94, "density_g_per_cm3": 5.6, "by_element": {"Ga": {"coordination": 3.9, "bond_A": 1.953, "bader_charge_e": 1.65, "born_charge_11_33_e": [2.68, 2.81], "shift_against_N_pm_per_MV_per_cm": 0.28, "shift_against_N_pm_per_percent_of_strain": 0.83}, "Zr": {"coordination": 3.9, "bond_A": 2.06, "bader_charge_e": 2.29, "born_charge_11_33_e": [3.79, 4.26], "shift_against_N_pm_per_MV_per_cm": 0.56, "shift_against_N_pm_per_percent_of_strain": 3.18}, "Mg": {"coordination": 4.0, "bond_A": 2.06, "bader_charge_e": 1.7, "born_charge_11_33_e": [1.87, 2.05], "shift_against_N_pm_per_MV_per_cm": 0.32, "shift_against_N_pm_per_percent_of_strain": 1.4}, "N": {"coordination": 3.9, "bond_A": 1.976, "bader_charge_e": -1.74, "born_charge_11_33_e": [-2.72, -2.89]}}, "largest_shear_stress_that_the_held_shape_leaves_GPa": 0.4, "effective_polar_frequency_11_33_per_cm": [534, 457], "ions'_part_of_the_permittivity_33": {"linear": 7.31, "between fields of ±1 MV/cm": 7.32}, "with_the_ions_clamped": {"e33_C_per_m2": -0.81, "C33_GPa": 396}, "ions'_part_of_e33_C_per_m2": {"linear": 2.52, "between strains of ±0.5%": 2.51}}}}, "changes": {"from": "GaN, stress-free", "the wurtzite phase's static permittivity along c": {"r²SCAN+rVV10": 2.65, "r²SCAN": 2.57, "PBEsol": 2.87, "LDA": 3.06, "HSE06": 2.64, "methods_agree_on_the_sign": "yes"}, "the wurtzite phase's e33, in C/m²": {"r²SCAN+rVV10": 0.92, "r²SCAN": 0.86, "PBEsol": 0.94, "LDA": 1.04, "HSE06": 0.87, "methods_agree_on_the_sign": "yes"}, "the wurtzite phase's d33 with its plane clamped, in pm/V": {"r²SCAN+rVV10": 4.46, "r²SCAN": 4.15, "PBEsol": 4.78, "LDA": 5.1, "HSE06": 4.24, "methods_agree_on_the_sign": "yes"}, "the wurtzite phase's thickness coupling kt², in %": {"r²SCAN+rVV10": 7.0, "r²SCAN": 6.1, "PBEsol": 6.9, "LDA": 8.0, "HSE06": 6.5, "methods_agree_on_the_sign": "yes"}, "the wurtzite phase's C33, in GPa": {"r²SCAN+rVV10": -138, "r²SCAN": -133, "PBEsol": -132, "LDA": -147, "HSE06": -135, "methods_agree_on_the_sign": "yes"}}, "r²SCAN+rVV10_structure_of_the_wurtzite_phase": {"cell_A": [[9.787, 0.0, 0.0], [0.0, 11.302, 0.0], [0.0, 0.0, 10.389]], "fractional_positions": {"Ga": "0.9965 0.0038 0.9982; 0.1638 0.2485 0.9993; 0.0024 0.1620 0.2521; 0.1641 0.4090 0.2500; 0.9984 0.9991 0.5025; 0.1622 0.2459 0.5046; 0.0001 0.1675 0.7492; 0.1627 0.4126 0.7507; 0.9995 0.4974 0.9957; 0.0013 0.6715 0.2568; 0.1642 0.9258 0.2566; 0.9963 0.4995 0.5065; 0.1603 0.7579 0.5117; 0.9933 0.6647 0.7447; 0.1675 0.9237 0.7456; 0.3305 0.1665 0.2573; 0.5012 0.4058 0.2559; 0.5037 0.2431 0.5102; 0.3320 0.4951 0.9999; 0.5042 0.7560 0.9900; 0.5012 0.9291 0.2551; 0.5049 0.7587 0.5089; 0.4975 0.9165 0.7512; 0.8352 0.2441 0.9948; 0.6674 0.1579 0.2562; 0.6688 0.9966 0.5035; 0.8340 0.2444 0.5057; 0.6696 0.1629 0.7454; 0.8332 0.4146 0.7516; 0.6659 0.5025 0.9915; 0.8329 0.7538 0.9947; 0.8356 0.9243 0.2525; 0.6727 0.4994 0.5111; 0.8361 0.7539 0.5049; 0.6704 0.6694 0.7490; 0.8360 0.9182 0.7513", "Zr": "0.1567 0.7554 0.9818; 0.5021 0.2488 0.9923; 0.3297 0.6711 0.2373; 0.3306 0.4963 0.4977; 0.8368 0.4111 0.2452; 0.6702 0.6730 0.2478", "Mg": "0.3339 0.0022 0.9980; 0.3340 0.0002 0.4983; 0.3312 0.1628 0.7438; 0.5027 0.4163 0.7460; 0.3366 0.6668 0.7506; 0.6698 0.9939 0.9959", "N": "0.0001 0.0021 0.1887; 0.1627 0.2485 0.1901; 0.9977 0.1646 0.4392; 0.1516 0.4128 0.4367; 0.9981 0.0034 0.6891; 0.1557 0.2535 0.6884; 0.9997 0.1684 0.9392; 0.1645 0.4172 0.9423; 0.0090 0.5070 0.1877; 0.1548 0.7593 0.1870; 0.9994 0.6647 0.4439; 0.1551 0.9135 0.4405; 0.9976 0.4989 0.6928; 0.1565 0.7522 0.7007; 0.9846 0.6572 0.9348; 0.1570 0.9259 0.9356; 0.3315 0.0025 0.2019; 0.5032 0.2449 0.1974; 0.3324 0.1805 0.4421; 0.5145 0.4136 0.4428; 0.3336 0.9899 0.6920; 0.5101 0.2449 0.6930; 0.3259 0.1753 0.9437; 0.4998 0.4265 0.9460; 0.3342 0.4883 0.1992; 0.5015 0.7623 0.1860; 0.3314 0.6768 0.4399; 0.5112 0.9135 0.4389; 0.3224 0.4953 0.6874; 0.5101 0.7498 0.6912; 0.3372 0.6628 0.9637; 0.4995 0.9110 0.9358; 0.6693 0.9990 0.1953; 0.8337 0.2387 0.1876; 0.6700 0.1641 0.4430; 0.8339 0.4144 0.4436; 0.6707 0.9971 0.6906; 0.8350 0.2506 0.6914; 0.6776 0.1660 0.9332; 0.8326 0.4141 0.9471; 0.6594 0.4970 0.1871; 0.8446 0.7565 0.1876; 0.6703 0.6648 0.4449; 0.8349 0.9155 0.4404; 0.6780 0.5056 0.6943; 0.8342 0.7524 0.6902; 0.6694 0.6675 0.9447; 0.8444 0.9119 0.9371"}}, "run_times": ["one phase's search with PET-MAD, and its r²SCAN+rVV10 relaxations in our DFT code, 2 runs (96 atoms): 120 to 238 s each on 8 vCPUs (AMD EPYC).", "r²SCAN+rVV10 relaxations and responses to fields and strains, for 1 phase, in our DFT code (96 atoms): 111 s on one H200.", "the phases relaxed again in r²SCAN, in our DFT code, with steps from PET-MAD (96 atoms): 56 s on 8 vCPUs (AMD EPYC).", "r²SCAN relaxations and responses to fields and strains, for 1 phase, in our DFT code (96 atoms): 94 s on one H200.", "the phases relaxed again in PBEsol, in our DFT code, with steps from PET-MAD (96 atoms): 47 s on 8 vCPUs (AMD EPYC).", "PBEsol relaxations and responses to fields and strains, for 1 phase, in our DFT code (96 atoms): 69 s on one H200.", "the phases relaxed again in LDA, in our DFT code, with steps from PET-MAD (96 atoms): 55 s on 8 vCPUs (AMD EPYC).", "LDA relaxations and responses to fields and strains, for 1 phase, in our DFT code (96 atoms): 55 s on one H200.", "HSE06 relaxations and responses to fields and strains, for 1 phase, in our DFT code (96 atoms): 193 s on one H200."]}